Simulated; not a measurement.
{"formula": "AcPaMo2O8", "space_group": "I-4", "property": "band gap", "method": {"name": "HSE06, without phonons or spin–orbit coupling", "program": "dft", "known_error": "In our one test on a magnet of a 4d or 5d metal HSE06's gap was about 2 eV wider than the measured one, and in 44 magnetic insulators of 3d metals it missed by 0.7 eV on average."}, "notes": ["The least direct gap is taken within one spin.", "Spin–orbit coupling, which is left out, may narrow this gap, as it does those of UO₃'s forms by 0.4 to 1.0 eV (Wei et al., 2025).", "Without it, HSE06's gaps for four of those are 0.3 to 1.3 eV wider than the measured ones.", "HSE06's band edges were sought on its k-mesh, at points where the ground state's bands lie at or near their edges, and where its own levels pointed to a narrower gap. So a place that symmetry doesn't fix is usually taken from those bands, and is only rough.", "An atomic sphere holds only a third to three quarters of a 4d or 5d ion's spin.", "Coordinates of k are in the reciprocal axes of the conventional cell.", "The remaining notes are on the crystal's structure and ground state.", "Few compounds of Pa have been made, so a missing competing phase is likelier than usual.", "The gap in r²SCAN+U may be too narrow, but a U on Mo or W can also open a gap in a crystal that is really a metal.", "r²SCAN+U can choose the wrong magnetic order, or give one to a crystal that really has none."], "caution": "Some of these results are doubtful; see the notes after them.", "values": {"band_gap_eV": 1.91, "gap_type": "indirect", "valence_top_at": "near k = (0.13, 0.37, 0)", "conduction_bottom_at": "zone-boundary point k = (0, 0, 1)", "least_direct_gap_eV": 2.04, "least_direct_gap_at": "near k = (0.41, 0.11, 0.06)", "band_gap_with_spin_orbit_eV": null, "sizes_of_the_largest_moments_within_atomic_spheres_μB": {"Mo": 1.03, "Pa": 0.14}}, "structure": {"cell": {"a": 5.342, "c": 11.285}, "sites": [["Ac", "2a", 0, 0, 0], ["Pa", "2c", 0, 0.5, 0.25], ["Mo", "2b", 0, 0, 0.5], ["Mo", "2d", 0, 0.5, 0.75], ["O", "8g", 0.1663, 0.2499, 0.4004], ["O", "8g", 0.2014, 0.7455, 0.8348]], "relaxed_in": "r²SCAN+U (U = 2.7 eV on Mo)", "starting_structure": "a calculated one from the Alexandria database"}, "ground_state": {"method": "r²SCAN+U", "program": "dft", "energy_above_hull_meV_per_atom": 167, "band_gap_eV": 1.48, "band_gap_with_spin_orbit_eV": 1.33, "magnetic_order": "ferromagnetic"}, "notes_on_the_results": {"notes": ["Both edges belong to the majority spin.", "HSE06 can hold up moments and open a false gap in a compound of a 4d or 5d metal that is really a metal, as many ruthenates and molybdates are.", "HSE06 with spin–orbit coupling isn't set up here for magnets. The change that the coupling makes in r²SCAN+U would leave a gap of 1.76 eV, but what it does to this partly filled shell there needn't hold in HSE06."]}, "run_times": {"this_property": ["HSE06 single point with band energies, 2 runs (12 atoms, 4×4×4 k-mesh, bands at 2 k-points, spin-polarised): 5.5 to 12 min each on 16 vCPUs.", "PBEsol+U single point, 2 runs (12 atoms, 16 k-points, spin-polarised): 13 s each on 4 vCPUs (Intel Xeon).", "PBEsol+U search for the lowest filling of the orbitals (12 atoms, 16 k-points, spin-polarised, light settings): 35 s on 4 vCPUs (Intel Xeon).", "Together these used 4.6 vCPU-hours."]}}